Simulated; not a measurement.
{"formula": "CoPdTeO6", "space_group": "P-31c", "property": "effective masses", "method": {"name": "r²SCAN+U without spin–orbit coupling or phonons, as the bare bands' conductivity masses, averaged over each edge's carriers at 300 K", "program": "The DFT code and BoltzTraP2 26.3.1"}, "notes": ["A carrier's mass is the harmonic mean over directions.", "The distance to the next band is the least at one k-point, among the states within 0.1 eV of the edge.", "The moments are held in their order, which a real crystal may have lost at 300 K. Another order, even of nearly the same energy, can halve or double a heavy mass.", "These masses can depend strongly on the U, and with the same U two codes differed by a quarter in one of our tests. Real carriers in such a crystal may hop as small polarons, which are left out.", "Coordinates of k are in the reciprocal axes of the conventional cell.", "The remaining notes are on the crystal's structure and ground state.", "In our tests on oxides, the gap in r²SCAN with a U missed measured ones by 0.5 eV on average, and was about as often too wide as too narrow.", "r²SCAN+U can choose the wrong magnetic order, or give one to a crystal that really has none."], "caution": "Some of these results are doubtful; see the notes after them.", "structure": {"cell": {"a": 5.092, "c": 8.917}, "sites": [["Co", "2b", 0, 0, 0], ["Pd", "2c", "1/3", "2/3", 0.25], ["Te", "2d", "2/3", "1/3", 0.25], ["O", "12i", 0.0085, 0.3541, 0.6314]], "relaxed_in": "r²SCAN+U (U = 2.3 eV on Co)", "starting_structure": "a calculated one from the Alexandria database"}, "values": {"electron_mass_mₑ": 2.7, "electron_masses_by_direction_mₑ": {"in the ab plane": 2.2, "along c": 4.7}, "electron_density_of_states_mass_mₑ": 7.9, "effective_density_of_conduction_states_at_300_K_per_cm3": 5.5e+20, "conduction_bottom_at": "near k = (0.22, 0.22, 0.43)", "distance_to_the_next_conduction_band_of_its_spin_eV": 0.06, "hole_mass_mₑ": 3.2, "hole_masses_by_direction_mₑ": {"in the ab plane": 4.0, "along c": 2.3}, "hole_density_of_states_mass_mₑ": 7.9, "effective_density_of_valence_states_at_300_K_per_cm3": 5.6e+20, "valence_top_at": "near k = (0.6, −0.28, 0.26)", "distance_to_the_next_valence_band_of_its_spin_eV": 0.01}, "ground_state": {"method": "r²SCAN+U", "program": "dft", "energy_above_hull_meV_per_atom": 0, "magnetic_order": "antiferromagnetic"}, "notes_on_the_results": {"on_the_method": {"known_error": "We have no test on magnets or on bands as narrow as its holes', whose masses depend strongly on the functional and the U, and whose real carriers often hop as small polarons."}}, "run_times": {"this_property": ["r²SCAN+U single point with band energies, 6 runs (18 atoms, 320 k-points, spin-polarised): from 15 s (bands at 2 k-points) to 59 s (bands at 320 k-points) on 16 vCPUs (AMD EPYC), summing to 3.3 min.", "BoltzTraP2, band interpolation and Boltzmann transport (18 atoms, 16 bands, 497 irreducible k-points): 15 s on 4 vCPUs (AMD EPYC).", "Together these used 54 vCPU-minutes."]}}